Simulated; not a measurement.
{"material": "amorphous SiO₂/largely crystalline HfO₂ with an oxide layer of 75% La and 25% Tl", "family": "dipole layers between amorphous silica and largely crystalline hafnia", "design": {"dopant": "Tl", "codopant": "La", "share": 75}, "added_cations_1e14_per_cm2": {"La": 5.44, "Tl": 1.81}, "method": "Learned potentials made this structure. NEP89 quenched the two films, and PET-MAD relaxed them, and then, with every mass set to 25 u, melted the middle of the stack at 5000 K, held it at 3200 K for 4.5 ps, cooled it to 1400 K in 9 ps and then to 100 K, and relaxed it. r²SCAN at 500 eV (PAW, Γ point, dipole correction) then relaxed it for up to 12 steps, towards 0.12 eV/Å. Atoms tagged 0 stayed where the potentials put them, and those tagged 2 moved as one body. The undoped stacks' and crystalline oxides' values were calculated beforehand in the DFT code, with the same PAW files. A threshold shift is the vacuum step of a blank, which is the same stack with a layer of HfO₂, less this stack's.", "check_against_measurements": "This method missed its check: for six elements, differences between mean shifts were 0.32 V off, where 0.25 was allowed and predicting no change gives 0.44. That supports a large change's direction, and not its size. The other quantities are unchecked. No measured shift was compared for Tl.", "limits": "There is no silicon channel, gate metal or fixed charge, and the layer was put at the interface by hand. The potentials have no explicit long-range electrostatics. PET-MAD's energies favour large dipoles more than r²SCAN's do, so it probably exaggerates differences between layers. The slab's free faces can set its gap. The melt's height is fixed by an assumed volume for each oxide, which the added thickness mostly repeats.", "note": "This is one small glass. Its step scatters from glass to glass by 0.6 to 1.2 V, depending on the layer, so only the mean of many is a prediction. A state's shares are as the DFT code divides it among the atoms, and another division would give other shares.", "zero_of_the_shifts": "The blank only adds HfO₂ to HfO₂, which should shift nothing, yet its vacuum step lies 0.26 ± 0.05 V from that of the stack with no layer, for an unknown cause. So the zero of these shifts is unsure by about that much, and those from the blank were mostly more negative than the measured ones.", "threshold_shift_of_all_cells_V": {"mean": -0.825, "standard_error": 0.069, "cells": 127, "mean_from_the_stack_with_no_layer": -0.556}, "r2SCAN": {"vacuum_step_hafnia_less_silica_eV": 1.469, "slab_gap_eV": 2.874, "highest_filled_state_shares": {"O": 0.93, "Si": 0.0, "Hf": 0.05, "La": 0.01, "Tl": 0.0}, "lowest_empty_state_shares": {"O": 0.6, "Si": 0.26, "Hf": 0.01, "La": 0.05, "Tl": 0.09}, "threshold_shift_V": -2.857, "largest_force_left_eV_per_angstrom": 0.047, "dopants": {"La": {"effective_coordination_number": 5.19, "oxygen_bond_angstrom": 2.422, "share_of_its_oxygens_on_Si": 0.35, "share_of_its_oxygens_on_Hf": 0.85}, "Tl": {"effective_coordination_number": 1.76, "oxygen_bond_angstrom": 2.447, "share_of_its_oxygens_on_Si": 0.75, "share_of_its_oxygens_on_Hf": 0.0}}, "Si_O_Si_bridges": 41, "oxygens_on_one_Si": 14, "O_O_bonds": 0}, "structure_from_the_learned_potentials": {"cell_angstrom": [10.5, 10.5, 29.0], "elements": "O O O Si O O Si Si O O O O O O Si O O Si Si O O O Si O O Si Si Si Si O O O Si Si O O O O O O O O O Si O Si O O O O O O Si Si Si O Si O Si O Si O O Si O Si Si O O O O O O O Hf O O O Hf O O O Hf O O O O Hf Hf Hf O Hf Hf Hf O Hf Hf O Hf O Hf Hf O O O Hf Hf O O O O O Hf O O O Hf O O O Hf Hf O Hf O Hf Hf O O O O O O O O O Hf O O O O O O O O O O La Tl O La O O O O La Tl La La La O O", "tags": "001010111011001110000110000011110101011110001100110011000111111100001100212122211211121222112121112111212212211112122212222121111112221122221212111111111111111111", "positions_angstrom": [[1.993, 1.491, 8.652], [4.124, 2.274, 7.255], [10.19, 2.195, 12.458], [9.264, 4.665, 5.731], [6.281, 8.985, 9.635], [5.684, 2.677, 5.224], [6.211, 10.196, 8.572], [5.446, 4.845, 12.487], [0.478, 0.396, 10.828], [8.797, 4.752, 7.286], [7.017, 8.119, 11.989], [0.551, 5.789, 9.537], [2.145, 7.383, 7.715], [10.11, 0.345, 8.408], [6.272, 5.824, 9.735], [5.862, 0.148, 12.157], [3.412, 3.493, 9.573], [0.971, 0.713, 7.645], [4.201, 2.12, 5.65], [4.209, 0.537, 5.287], [8.827, 8.846, 5.741], [4.914, 2.299, 11.311], [10.26, 9.858, 9.787], [0.707, 1.694, 6.362], [6.186, 9.282, 5.72], [2.077, 8.446, 6.483], [9.853, 7.606, 6.05], [4.667, 9.713, 6.108], [3.558, 3.099, 11.166], [0.845, 9.348, 16.324], [9.734, 4.883, 11.764], [6.53, 4.69, 8.574], [0.854, 7.152, 8.68], [10.158, 4.532, 10.244], [7.365, 2.613, 7.355], [6.307, 4.979, 11.112], [4.688, 10.034, 7.697], [6.19, 1.0, 9.519], [2.808, 1.246, 16.798], [0.762, 8.528, 9.621], [2.318, 2.173, 11.673], [10.065, 7.369, 7.677], [2.804, 2.816, 5.076], [7.881, 3.848, 8.272], [7.559, 2.071, 11.561], [6.202, 1.362, 11.138], [1.689, 9.894, 7.087], [1.978, 3.761, 7.353], [3.963, 3.176, 15.265], [7.609, 6.814, 9.798], [3.549, 8.567, 5.807], [7.71, 10.076, 7.744], [0.73, 1.996, 11.269], [2.855, 1.97, 15.348], [2.926, 2.761, 8.222], [8.186, 3.61, 5.058], [1.425, 3.113, 5.968], [4.895, 6.534, 9.377], [6.465, 7.455, 13.385], [0.213, 2.816, 18.408], [7.511, 8.293, 10.464], [0.602, 3.209, 10.171], [7.718, 6.76, 14.103], [9.156, 7.241, 14.764], [9.304, 6.249, 5.314], [7.235, 2.443, 5.732], [7.643, 9.903, 6.133], [7.726, 0.898, 5.442], [8.787, 3.882, 9.593], [3.871, 4.418, 12.097], [0.268, 4.088, 5.398], [0.856, 7.983, 5.499], [8.306, 4.842, 23.89], [4.161, 8.184, 20.325], [1.761, 3.089, 23.514], [6.241, 0.699, 15.426], [8.303, 1.343, 23.885], [0.29, 10.09, 22.128], [9.676, 8.339, 22.415], [7.349, 1.791, 19.435], [8.379, 3.457, 17.412], [0.288, 3.091, 22.126], [3.553, 5.016, 16.209], [7.165, 4.654, 19.586], [9.558, 4.812, 20.33], [3.013, 10.097, 21.93], [4.314, 9.378, 17.69], [1.762, 10.09, 23.516], [1.762, 6.589, 23.509], [7.013, 6.59, 23.517], [3.377, 0.693, 14.351], [2.421, 9.919, 17.505], [4.428, 8.342, 22.412], [4.418, 10.027, 19.691], [3.056, 8.342, 23.882], [9.01, 3.108, 19.337], [5.573, 5.555, 18.469], [9.616, 1.299, 20.316], [7.009, 3.089, 23.514], [5.615, 5.338, 16.445], [8.268, 10.369, 19.825], [8.455, 6.415, 19.737], [0.613, 1.341, 23.942], [10.106, 5.942, 14.933], [3.056, 4.839, 23.88], [9.676, 1.34, 22.414], [5.204, 10.472, 14.018], [5.865, 8.344, 23.942], [5.538, 3.089, 22.124], [9.635, 6.49, 18.158], [1.517, 8.171, 18.652], [8.812, 9.852, 17.974], [5.872, 3.024, 19.923], [3.015, 6.592, 21.926], [6.395, 9.861, 19.25], [5.54, 6.592, 22.128], [4.423, 1.339, 22.414], [0.615, 4.843, 23.94], [9.223, 8.374, 20.12], [8.264, 10.09, 21.931], [7.011, 10.09, 23.514], [9.674, 4.84, 22.415], [8.306, 8.34, 23.888], [8.503, 3.402, 12.72], [0.615, 8.337, 23.94], [10.134, 8.338, 17.762], [2.634, 6.754, 19.686], [1.741, 5.117, 19.848], [8.666, 3.14, 14.597], [2.134, 4.098, 17.128], [5.178, 3.418, 18.12], [8.263, 6.59, 21.932], [0.29, 6.59, 22.12], [5.864, 4.84, 23.939], [6.842, 7.103, 18.591], [4.601, 1.483, 20.324], [4.427, 4.84, 22.41], [5.862, 1.34, 23.94], [3.009, 3.086, 21.927], [3.055, 1.342, 23.89], [4.594, 4.795, 20.257], [8.26, 3.094, 21.93], [3.712, 6.254, 18.037], [5.542, 10.091, 22.121], [8.777, 8.04, 16.119], [2.544, 0.246, 19.226], [2.631, 6.047, 14.892], [6.62, 3.145, 15.94], [4.487, 5.784, 7.132], [6.412, 3.938, 13.396], [1.313, 6.635, 13.297], [2.14, 8.716, 13.077], [8.84, 9.238, 10.302], [1.331, 2.223, 14.891], [5.78, 8.58, 14.346], [10.437, 3.814, 16.256], [3.751, 8.511, 10.726], [2.301, 3.025, 19.27], [0.888, 10.2, 14.036], [6.676, 8.995, 17.063], [5.293, 6.374, 13.057], [9.992, 8.224, 13.759]]}, "structure_after_r2SCAN": {"cell_angstrom": [10.5, 10.5, 29.0], "elements": "O O O Si O O Si Si O O O O O O Si O O Si Si O O O Si O O Si Si Si Si O O O Si Si O O O O O O O O O Si O Si O O O O O O Si Si Si O Si O Si O Si O O Si O Si Si O O O O O O O Hf O O O Hf O O O Hf O O O O Hf Hf Hf O Hf Hf Hf O Hf Hf O Hf O Hf Hf O O O Hf Hf O O O O O Hf O O O Hf O O O Hf Hf O Hf O Hf Hf O O O O O O O O O Hf O O O O O O O O O O La Tl O La O O O O La Tl La La La O O", "tags": "001010111011001110000110000011110101011110001100110011000111111100001100212122211211121222112121112111212212211112122212222121111112221122221212111111111111111111", "positions_angstrom": [[1.993, 1.491, 8.652], [4.124, 2.274, 7.255], [10.272, 2.171, 12.427], [9.264, 4.665, 5.731], [6.287, 8.932, 9.609], [5.684, 2.677, 5.224], [6.207, 10.159, 8.588], [5.53, 4.785, 12.462], [0.53, 0.382, 10.786], [8.797, 4.752, 7.286], [7.07, 8.105, 11.972], [0.571, 5.776, 9.508], [2.145, 7.383, 7.715], [10.11, 0.345, 8.408], [6.28, 5.82, 9.72], [5.865, 0.11, 12.157], [3.448, 3.481, 9.56], [0.971, 0.713, 7.645], [4.201, 2.12, 5.65], [4.209, 0.537, 5.287], [8.827, 8.846, 5.741], [4.985, 2.277, 11.271], [10.248, 9.854, 9.781], [0.707, 1.694, 6.362], [6.186, 9.282, 5.72], [2.077, 8.446, 6.483], [9.853, 7.606, 6.05], [4.667, 9.713, 6.108], [3.632, 3.077, 11.148], [1.022, 9.369, 16.179], [9.771, 4.873, 11.722], [6.544, 4.687, 8.553], [0.854, 7.152, 8.68], [10.188, 4.514, 10.218], [7.365, 2.613, 7.355], [6.352, 4.934, 11.066], [4.688, 10.034, 7.697], [6.221, 0.958, 9.528], [2.996, 1.322, 16.832], [0.749, 8.525, 9.612], [2.388, 2.123, 11.614], [10.065, 7.369, 7.677], [2.804, 2.816, 5.076], [7.881, 3.848, 8.272], [7.644, 1.983, 11.54], [6.262, 1.314, 11.146], [1.689, 9.894, 7.087], [1.978, 3.761, 7.353], [4.099, 3.124, 15.096], [7.633, 6.791, 9.772], [3.549, 8.567, 5.807], [7.71, 10.076, 7.744], [0.789, 1.985, 11.231], [2.994, 1.942, 15.335], [2.926, 2.761, 8.222], [8.186, 3.61, 5.058], [1.425, 3.113, 5.968], [4.911, 6.514, 9.35], [6.602, 7.372, 13.358], [0.452, 2.735, 18.248], [7.515, 8.267, 10.443], [0.659, 3.209, 10.145], [7.916, 6.683, 13.964], [9.365, 7.194, 14.584], [9.304, 6.249, 5.314], [7.235, 2.443, 5.732], [7.643, 9.903, 6.133], [7.726, 0.898, 5.442], [8.834, 3.834, 9.558], [3.939, 4.388, 12.079], [0.268, 4.088, 5.398], [0.856, 7.983, 5.499], [8.58, 4.702, 23.68], [4.44, 8.039, 20.109], [2.035, 2.949, 23.304], [6.414, 0.602, 15.316], [8.577, 1.202, 23.676], [0.564, 9.95, 21.919], [9.95, 8.199, 22.205], [7.584, 1.649, 19.271], [8.583, 3.374, 17.309], [0.562, 2.951, 21.917], [3.76, 5.018, 16.027], [7.402, 4.539, 19.448], [9.829, 4.685, 20.124], [3.287, 9.957, 21.721], [4.516, 9.348, 17.484], [2.036, 9.95, 23.306], [2.036, 6.448, 23.3], [7.287, 6.449, 23.308], [3.478, 0.568, 14.432], [2.627, 9.888, 17.365], [4.702, 8.202, 22.202], [4.644, 9.901, 19.522], [3.33, 8.202, 23.672], [9.264, 2.961, 19.209], [5.815, 5.421, 18.298], [9.875, 1.142, 20.107], [7.283, 2.949, 23.305], [5.835, 5.214, 16.27], [8.496, 10.246, 19.63], [8.714, 6.258, 19.531], [0.887, 1.201, 23.732], [10.353, 5.915, 14.689], [3.33, 4.699, 23.67], [9.95, 1.2, 22.205], [5.287, 10.339, 14.035], [6.139, 8.203, 23.733], [5.812, 2.949, 21.914], [9.897, 6.334, 17.929], [1.774, 8.066, 18.42], [9.021, 9.765, 17.775], [6.131, 2.896, 19.758], [3.289, 6.451, 21.716], [6.622, 9.724, 19.074], [5.814, 6.451, 21.918], [4.697, 1.199, 22.205], [0.889, 4.702, 23.73], [9.501, 8.232, 19.839], [8.538, 9.95, 21.721], [7.285, 9.95, 23.304], [9.948, 4.7, 22.205], [8.58, 8.2, 23.678], [8.563, 3.382, 12.684], [0.889, 8.197, 23.731], [10.357, 8.22, 17.651], [2.88, 6.651, 19.503], [2.006, 5.014, 19.618], [8.807, 3.105, 14.52], [2.327, 4.098, 16.897], [5.431, 3.293, 17.951], [8.537, 6.45, 21.722], [0.564, 6.449, 21.911], [6.138, 4.7, 23.729], [7.104, 6.957, 18.393], [4.854, 1.356, 20.109], [4.701, 4.7, 22.2], [6.136, 1.199, 23.731], [3.283, 2.945, 21.717], [3.329, 1.201, 23.68], [4.831, 4.663, 20.051], [8.534, 2.953, 21.72], [3.974, 6.172, 17.847], [5.816, 9.951, 21.912], [9.017, 7.936, 15.969], [2.735, 0.093, 19.116], [2.903, 6.128, 14.714], [6.784, 3.009, 15.876], [4.471, 5.822, 7.19], [6.505, 3.844, 13.322], [1.544, 6.674, 13.152], [2.303, 8.834, 12.863], [8.836, 9.238, 10.277], [1.463, 2.117, 14.84], [5.944, 8.472, 14.36], [10.589, 3.866, 16.195], [3.378, 9.439, 10.873], [2.578, 2.901, 19.065], [0.941, 10.273, 14.032], [6.906, 8.858, 16.927], [5.43, 6.29, 13.065], [10.156, 8.221, 13.586]]}, "run_times": ["melt and quench of 2 cells with the learned potential PET-MAD, 64 runs (162 atoms): 4,202 to 8,250 s each on 4 vCPUs (AMD EPYC).", "r²SCAN relaxation, 127 runs (162 atoms): 141 to 1,299 s each on 16 vCPUs (AMD EPYC, Intel Xeon).", "HSE06 single point, 4 runs (162 atoms): 503 to 770 s each on 16 vCPUs (AMD EPYC, Intel Xeon)."]}